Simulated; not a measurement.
{"formula": "FrGdZnPo3", "space_group": "Cmcm", "property": "Bader charges", "method": {"name": "r²SCAN+rVV10, with Bader's analysis of the density", "program": "our DFT code", "known_error": "In our tests on over 100 crystals, our DFT code's and VASP's mean charges of an element differed by 0.01 e in the median, and by about 0.3 e at most, in perchlorates, where our DFT code's match a calculation with all the electrons."}, "notes": ["Sites are numbered by element in the order of the structure's list, and are given only where an element's atoms differ by 0.05 e or more.", "A Bader charge is not an oxidation state: in a salt it's usually smaller, and in an alloy it also counts how the atoms share the space.", "Our own script averages the atoms' charges, and gives any maximum of the density on a bond between two like atoms of a non-metal or metalloid to those atoms.", "The values leave out spin–orbit coupling.", "The remaining notes are on the crystal's structure and ground state.", "Nearly all the compounds of Fr and Po from which the hull is built are copies of like elements' compounds, so a missing competing phase is likelier than usual.", "The ground state's band edges weren't searched for again with spin–orbit coupling, so its gap with that may be too wide. The ground state's two gaps alone don't show whether spin–orbit coupling has inverted the bands.", "Without spin–orbit coupling, the gap in r²SCAN+rVV10 of a compound of Pb, Bi or Po can be far wider than the real one, as it is in PbTe and Bi₂Te₃.", "With spin–orbit coupling a gap in r²SCAN+rVV10 is usually too narrow, unless the bands are inverted, so it needn't be nearer the real one than the gap without.", "r²SCAN+rVV10 can choose the wrong magnetic order, or give one to a crystal that really has none."], "values": {"mean_charges_e": {"Fr": 0.76, "Gd": 1.69, "Zn": 0.41, "Po": -0.96}, "charges_of_unlike_sites_e": {"Po1": -0.91, "Po2": -0.98}, "mean_basin_volumes_Å3": {"Fr": 44.3, "Gd": 19.4, "Zn": 18.3, "Po": 50.6}}, "structure": {"cell": {"a": 4.507, "b": 17.344, "c": 11.96}, "sites": [["Fr", "4c", 0, 0.2551, 0.25], ["Gd", "4a", 0, 0, 0], ["Zn", "4c", 0, 0.5408, 0.25], ["Po", "4c", 0, 0.9412, 0.25], ["Po", "8f", 0, 0.3758, 0.5561]], "relaxed_in": "r²SCAN+rVV10", "starting_structure": "a guess, made by putting other elements into another crystal's structure, with its cell estimated from like compounds, by learned potentials and a fit to DFT's volumes"}, "ground_state": {"method": "r²SCAN+rVV10", "program": "our DFT code", "energy_above_hull_meV_per_atom": 0, "magnetic_order": "antiferromagnetic"}, "run_times": {"this_property": ["Our DFT code, r²SCAN+rVV10 single point with Bader charges (24 atoms, 48 k-points, spin-polarised): 5.5 min on 16 vCPUs (Intel Xeon)."]}}